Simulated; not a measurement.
{"formula": "Na4Bi3MnS8", "space_group": "R-3m", "property": "relaxed structure and formation energy", "method": {"name": "r²SCAN", "program": "dft", "known_error": "On magnetic metals in our tests, it missed measured formation enthalpies by 0.08 eV per atom and volumes by 2% on average. Its competing phases and elements may have used any of our builds. Put on one zero, their energies agreed within 0.13 meV per atom in nine of ten, but about one magnetic run in fifty ended in another state."}, "notes": ["A learned potential took the relaxation's first steps, and DFT finished it. No distortion of lower symmetry was looked for, except any that an order of spins or orbitals brings, so the crystal may be unstable against one.", "The values with spin–orbit coupling rest on a further run, with no atom moved and the spins started along c. All the others leave it out. In our tests on four compounds of Pb, formation energies lay 0.12 eV per atom below measured enthalpies on average without the coupling, and 0.03 below with it.", "The hull is built from a list of measured and predicted phases of these elements, in the same method. Most of those were relaxed by a learned potential and then loosely by DFT, which in a few left the potential's cell as it was.", "In our tests the cohesive energies of 22 transition metals missed by 0.4 eV per atom on average, and a compound carries its elements' errors in proportion.", "Without spin–orbit coupling, which lowers free atoms of Tl, Pb, Bi and Po, the cohesive energy is too high.", "The states at the Fermi level are averaged over about 0.1 eV.", "A label such as Na1 counts that element's sites, in the structure's order.", "Our list of phases has no other structure of this formula, so none was compared.", "Without a U, r²SCAN can turn an insulating sulfide or selenide with moments into a metal, as r²SCAN did GaV₄S₈ in our tests, though most such metals had no gap in HSE06 either.", "r²SCAN can give a metal moments that are too large, or that the real one lacks, and can choose the wrong order."], "caution": "Some of these results are doubtful; see the notes after them.", "values": {"formation_energy_eV_per_atom": -0.897, "energy_above_hull_meV_per_atom": 48, "cohesive_energy_eV_per_atom": 3.27, "band_gap_eV": 0.0, "states_at_fermi_level_per_eV_per_atom": 0.23, "unenhanced_sommerfeld_coefficient_mJ_per_K2_per_mol_of_atoms": 0.55, "density_g_per_cm3": 4.71, "volume_Å3_per_atom": 22.68, "magnetic_order": "ferromagnetic", "kind_of_order_is_decided_in_this_method": true, "net_moment_μB_per_formula_unit": 4.0, "formation_energy_with_spin_orbit_eV_per_atom": -0.829, "band_gap_with_spin_orbit_eV": 0.0, "states_at_fermi_level_with_spin_orbit_per_eV_per_atom": null, "dimensions_of_bonding": 3, "is_polar": false, "nearest_neighbours_Å": {"Mn–S": 2.58, "Bi–S": 2.81, "Na–S": 2.85}, "neighbours": {"Na1": "6 S at 3.09 Å [NaS₆ octahedron]", "Na2": "6 S (2 at 2.85 and 4 at 2.87 Å) [NaS₆ octahedron, angles 79 to 101°]", "Bi": "6 S at 2.81 Å [BiS₆ octahedron, angles 81 to 99°]", "Mn": "6 S at 2.58 Å [MnS₆ octahedron]", "S1": "3 Bi at 2.81 Å and 3 Na at 2.85 Å", "S2": "1 Mn at 2.58 Å, 2 Bi at 2.81 Å and 3 Na (2 at 2.87 and 1 at 3.09 Å)"}, "shortest_distances_of_other_pairs_Å": {"Na–Na": 3.96, "Bi–Bi": 3.96, "Bi–Mn": 3.96}, "lowest_mixture_of_other_formulas": [{"formula": "NaBiS2", "space_group": "R-3m", "share_of_atoms": 0.75, "formation_energy_eV_per_atom": -0.878, "structure_is_from": "the Materials Project"}, {"formula": "NaMnS2", "space_group": "Pmn2_1", "share_of_atoms": 0.25, "formation_energy_eV_per_atom": -1.146, "structure_is_by_analogy": true}], "energy_above_that_mixture_meV_per_atom": 48}, "structure": {"cell": {"a": 7.915, "c": 20.07}, "sites": [["Na", "3a", 0, 0, 0], ["Na", "9e", 0.5, 0, 0], ["Bi", "9d", 0.5, 0, 0.5], ["Mn", "3b", 0, 0, 0.5], ["S", "6c", 0, 0, 0.2481], ["S", "18h", 0.1532, 0.8468, 0.5745]], "relaxed_in": "r²SCAN", "before_relaxation": {"source": "a calculated one from the Alexandria database", "space_group": "R-3m", "cell": {"a": 7.952, "c": 20.236}, "sites": [["Na", "3a", 0, 0, 0], ["Na", "9e", 0.5, 0, 0], ["Bi", "9d", 0.5, 0, 0.5], ["Mn", "3b", 0, 0, 0.5], ["S", "6c", 0, 0, 0.2478], ["S", "18h", 0.1515, 0.8485, 0.5733]]}}, "notes_on_the_results": {"notes": ["Through its 6 S, Na1 shares edges with 6 Na and 6 Bi, and corners with 6 Mn. Through its 6 S, Na2 shares edges with 6 Na, 4 Bi and 2 Mn, and corners with 6 Bi. Through its 6 S, Bi shares edges with 6 Na, 4 Bi and 2 Mn, and corners with 6 Na. Through its 6 S, Mn shares edges with 6 Na and 6 Bi, and corners with 6 Na.", "The formation energy is relative to bcc Na, rhombohedral Bi, antiferromagnetic δ-Mn (lower in r²SCAN than its usual form) and orthorhombic S₈.", "The Mn ions lie on a symmetry axis and, by a rough count from the net moment, may have their d level partly filled. Uniform strains that split it led to no clearly lower state, but no run started from a Jahn–Teller distortion that alternates from ion to ion. So r²SCAN could have missed a gap that needs such a distortion, or an order of the orbitals or charges.", "Its Fermi level lies about 0.3 eV below a gap of about 1.7 eV, with 1 hole between them for every 16 atoms.", "No value is given for the states at the Fermi level with spin–orbit coupling, since the states vary too steeply with energy there for an average to describe them."]}, "run_times": {"relaxation_and_ground_state": ["The learned potential PET-OMat, first guess at the structure, which DFT may not use (16 atoms): 10 s on 4 vCPUs (AMD EPYC).", "r²SCAN single point, 2 runs (16 atoms, spin-polarised): 21 s (3×3×3 k-mesh) and 22 s (4×4×4 k-mesh, light settings) on 4 vCPUs (Intel Xeon).", "r²SCAN single point, 12 runs (spin-polarised): from 6 s (16 atoms, 256 k-points, light settings) to 94 s (64 atoms, 64 k-points, light settings) on 16 vCPUs, summing to 6.1 min.", "r²SCAN relaxation (16 atoms, 5×5×5 k-mesh, spin-polarised, 6 steps): 18 s on 16 vCPUs (Intel Xeon).", "r²SCAN single point with band energies, 2 runs (16 atoms, 784 k-points, spin-polarised): 38 s (bands at 18 k-points) and 51 s (bands at 90 k-points) on 16 vCPUs (Intel Xeon).", "r²SCAN single point with density of states (16 atoms, 4×4×4 k-mesh, 8×8×8 k-mesh for the density of states, spin-polarised): 16 s on 16 vCPUs (Intel Xeon).", "r²SCAN+SOC single point with density of states (16 atoms, 4×4×4 k-mesh, 8×8×8 k-mesh for the density of states): 41 s on 16 vCPUs (Intel Xeon).", "Together these used 2.4 vCPU-hours."]}}